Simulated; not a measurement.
{"formula": "C2H3ClCuN", "space_group": "Pnma", "property": "band gap", "method": {"name": "HSE06, without phonons or spin–orbit coupling, but for the values that name the coupling", "program": "dft", "known_error": "In our tests on ten ionic halides to which it gave 4 to 6 eV, HSE06 was 1.1 to 2.6 eV narrower than the measured band gap."}, "notes": ["HSE06's band edges were sought on its k-mesh, at points where the ground state's bands lie at or near their edges, and where its own levels pointed to a narrower gap. So a place that symmetry doesn't fix is usually taken from those bands, and is only rough.", "Coordinates of k are in the reciprocal axes of the conventional cell.", "The remaining notes are on the crystal's structure and ground state.", "r²SCAN binds monovalent Cu in halides too weakly against divalent Cu and the metal, by 0.3 to 0.5 eV for each Cu atom in our tests against measurement. So it makes the real CuCl, CuBr and CuI unstable, and halides with less Cu too stable."], "structure": {"cell": {"a": 8.479, "b": 3.805, "c": 11.948}, "sites": [["Cu", "4c", 0.1189, 0.25, 0.0618], ["C", "4c", 0.1307, 0.25, 0.3564], ["C", "4c", 0.4653, 0.25, 0.1171], ["N", "4c", 0.3329, 0.25, 0.094], ["H", "4c", 0.2009, 0.25, 0.4331], ["H", "8d", 0.1606, 0.0195, 0.3067], ["Cl", "4c", 0.0231, 0.25, 0.874]], "relaxed_in": "r²SCAN+rVV10", "starting_structure": "a measured one from the Crystallography Open Database"}, "values": {"band_gap_eV": 4.27, "gap_type": "indirect", "valence_top_at": "zone-boundary point k = (0.5, 0, 0)", "conduction_bottom_at": "zone-boundary point k = (0, 0.5, 0.5)", "least_direct_gap_eV": 4.48, "least_direct_gap_at": "near k = (0.39, 0, 0)", "band_gap_with_spin_orbit_eV": 4.23}, "ground_state": {"method": "r²SCAN+rVV10", "program": "dft", "energy_above_hull_meV_per_atom": 254, "band_gap_eV": 2.94, "magnetic_order": "none"}, "notes_on_the_results": {"notes": ["The gap with spin–orbit coupling is HSE06's, less the 0.04 eV that the coupling takes from the gap in r²SCAN on this structure.", "The remaining notes are on the crystal's structure and ground state.", "Its volume ends 8% smaller than in the measured structure from which it began. The calculation leaves out thermal and zero-point expansion."]}, "run_times": {"this_property": ["HSE06 single point with band energies (32 atoms, 30 k-points, bands at 8 k-points): 46 s on 16 vCPUs (AMD EPYC).", "r²SCAN single point (32 atoms, 24 k-points): 11 s on 4 vCPUs (AMD EPYC).", "r²SCAN single point (32 atoms, 120 k-points): 9 s on 16 vCPUs (AMD EPYC).", "r²SCAN single point with band energies, 3 runs (32 atoms, 24 k-points): from 6 s (bands at 18 k-points) to 14 s (bands at 53 k-points) on 16 vCPUs (AMD EPYC), summing to 28 s.", "r²SCAN+SOC single point with band energies (32 atoms, 24 k-points, with a search for the band edges over many further k-points): 28 s on 16 vCPUs (AMD EPYC).", "Together these used 30 vCPU-minutes.", "Of these, the runs added for a study of the band edges with spin–orbit coupling (methods run: r²SCAN, r²SCAN+SOC) used 18 vCPU-minutes.", "A calculation may also rest on runs that weren't added for it."]}}